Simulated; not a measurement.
{"step": "TaF* → Ta* + F*", "face": "Al₃Ta(110)", "about": "Part of a network of reactions for the thermal atomic layer deposition of Al3Ta on itself. The slab was cut from the crystal at rev-vdW-DF2's lattice (a = 3.846, c = 8.550 Å), and is 8.1 Å thick, with its lowest 57% of atoms held and Al outermost. In rev-vdW-DF2 it had the lowest surface energy of 23 endings of 9 low-index faces that aren't polar, each in its smallest cell, at chemical potentials midway between those of the film's equilibria with its two neighbouring solids. In rev-vdW-DF2's tests of this slab with Cl, CO and an adatom, a finer k-mesh than the energies' moved an energy of adsorption by up to 0.01 eV (0.7%), a wider cell (where the site was the same) by 0.01 eV (0.6%), and more held layers by 0.04 eV (2.3%), where the percentages are of those energies' mean size.", "method": "Plane-wave PAW DFT in our DFT code. rev-vdW-DF2 made the structures and vibrations, from starts that learned potentials proposed, and r²SCAN+rVV10, optB88-vdW and RPBE are single points on those structures. optB88-vdW is close kin to rev-vdW-DF2, so their agreement shows little, and RPBE has no dispersion, so it binds large fragments too weakly. A star marks what is adsorbed. Each fragment is alone in its cell on a clean face, where a film that grows is crowded and rough. Energies are electronic, with no zero-point energy unless they say so. The slab is Al66Ta18, with its lowest 48 atoms held, in a cell of 1.40 nm² by 25 Å, with a dipole correction. Its k-mesh is 2×2 shifted for structures and 3×3 for energies, which are extrapolated from a Gaussian smearing of 0.2 eV. Each energy had a search for lower electronic states. rev-vdW-DF2's also tested for a magnet, and the other methods have spin only where it found one. Wavenumbers are with the slab held still, so by the reduced mass the stretch of a bond to one of its atoms is too low, by up to about half where that atom is much the lighter. Reactants and products are each at their lowest found, and apart, from runs that aren't among those timed here. Atoms count as bonded within 1.22 times the sum of their covalent radii plus 0.1 Å, and hollows of different stacking aren't told apart.", "search": "The learned potential PET-MAD began 18 scans and 40 guesses with the bonds half made, and refined the lowest, which it also tried at 24 other places. Another learned potential climbed from 32 copies of the lowest tops. DFT tried 2 of the lowest paths, and a lower one may exist. Moves between sites and conformers are taken to be faster than the step. One calculator jumped between all these structures, which is the likely cause of any warning on its trajectory's energy.", "known_errors": ["Against 15 barriers of small molecules on Ru, Rh, Ir and NiAl, derived from measurements (three are those of functionals that match molecular beams, one of them RPBE), the mean absolute error was 0.41 eV (46% of the mean size) in rev-vdW-DF2, 0.50 (55%) in r²SCAN+rVV10, 0.35 (39%) in optB88-vdW and 0.16 (18%) in RPBE. On average rev-vdW-DF2 put the 7 from the gas 0.56 eV (77%) too low, the 5 splittings on the surface 0.29 eV (31%) too low and the 3 recombinations 0.28 eV (22%) too high. In rev-vdW-DF2, 29 differences between them of over 0.2 eV (0.87 on average) were 58% off, and 86% had the right sign. So rev-vdW-DF2 missed our pass mark (0.2 eV and 25%, with differences under 50% off and 85% right in sign). RPBE met it. Trends between faces are barely tested. No measured case had a halogen, a precursor or a large ligand, or was on Mo or a silicide.", "In all 26 whole reactions that were checked against tabulated enthalpies (of metal halides, carbonyls and RuO₄), all four methods put the way from the gaseous precursor to the film too far uphill, by a mean 1.6 to 1.9 eV a molecule (47% to 57% of the mean size). Their spread doesn't show this error, and how it's shared among the steps is unknown.", "A random 162 steps were searched again on PET-MAD alone, about three times as hard and from another seed. In rev-vdW-DF2 its top was over 0.1 eV lower (about 14% of a typical barrier) in 24, and that much higher in 11. Only 10 of the lower ones were converged saddles that lead to the products, and those were at most 0.5 eV lower.", "As a test of the program alone, VASP made r²SCAN+rVV10 single points on the same structures for 1099 steps of smaller fragments without spin. Its barriers differed from our DFT code's by a mean 0.004 eV (0.6% of their mean size), and by at most 0.03."], "outcome": "The top is a saddle that was converged on DFT's forces, with a negative curvature along its mode. DFT relaxations from its two sides gave the structures before and after it. Those could stop at 0.05 eV/Å, so either may be a shelf and no true minimum.", "top_above_the_reactants_eV": {"rev-vdW-DF2": 0.94, "r²SCAN+rVV10": 1.2, "optB88-vdW": 0.9, "RPBE": 1.13, "range": "0.30 eV, 29% of their mean size (0.30 eV without RPBE)"}, "reaction_energy_eV": {"rev-vdW-DF2": 0.64, "r²SCAN+rVV10": 0.88, "optB88-vdW": 0.62, "RPBE": 0.83, "range": "0.26 eV, 35% of their mean size (0.26 eV without RPBE)", "signs": "agree"}, "rates": {"about": "By transition-state theory, at kT/h over the highest in free energy of the top and the two sides, with no tunnelling, diffusion or count of equivalent paths. Where two fragments meet, a constant is per site, and is to be multiplied by both coverages. The adsorbate's atoms vibrate harmonically on a rigid slab, with imaginary modes and those under 50 cm⁻¹ raised to that, which understates the entropy of what is loosely bound.", "°C": [200, 300, 400], "forward": {"rev-vdW-DF2_zero_point_change_to_the_top_eV": -0.02, "rev-vdW-DF2_prefactor_over_the_top_at_300_°C_per_s": "2.2e+12", "log10_rate_constant_per_s": {"rev-vdW-DF2": [2.5, 4.2, 5.5], "r²SCAN+rVV10": [-0.3, 1.9, 3.5], "optB88-vdW": [2.9, 4.5, 5.7], "RPBE": [0.5, 2.6, 4.1], "range": [3.2, 2.6, 2.2], "range_without_RPBE": [3.2, 2.6, 2.2]}}, "backward": {"rev-vdW-DF2_zero_point_change_to_the_top_eV": -0.01, "rev-vdW-DF2_prefactor_over_the_top_at_300_°C_per_s": "5.1e+12", "log10_rate_constant_per_s": {"rev-vdW-DF2": [9.7, 10.2, 10.6], "r²SCAN+rVV10": [9.4, 10.0, 10.4], "optB88-vdW": [9.8, 10.3, 10.7], "RPBE": [9.6, 10.2, 10.6], "range": [0.4, 0.3, 0.3], "range_without_RPBE": [0.4, 0.3, 0.3]}}}, "in_rev-vdW-DF2": {"apart": {"TaF*": "Ta to 5 Al", "Ta*": "Ta to 6 Al and 1 Ta", "F*": "F to 2 Al"}, "along_the_path": {"before": {"eV_against_the_top_on_the_structures_mesh": -0.61, "parting_Ta1–F2_Å": 2.07, "bonded": "Ta to 5 Al and 1 Ta; F to 1 Al"}, "top": {"eV_against_the_top_on_the_structures_mesh": 0.0, "parting_Ta1–F2_Å": 3.05, "bonded": "Ta to 5 Al and 1 Ta; F to 2 Al"}, "after": {"eV_against_the_top_on_the_structures_mesh": -0.15, "parting_Ta1–F2_Å": 3.58, "bonded": "Ta to 5 Al and 1 Ta; F to 2 Al"}}, "at_the_top": {"bonds_to_the_slab_Å": {"Ta1–Ta(s)": [2.5], "Ta1–Al(s)": [2.67, 2.73, 2.76, 2.86, 3.21], "F2–Al(s)": [1.79, 2.41]}, "bader_charge_e": -1.37, "bader_charges_e": {"Ta1": -0.42, "F2": -0.95}, "work_function_eV": {"clean": 4.01, "with_it": 4.18}, "d_band_centre_of_the_bonded_atoms_when_clean_eV": 0.47, "largest_move_of_a_slab_atom_Å": 0.28, "wavenumbers_cm-1": "148i 73 111 120 157 426", "structure_Å": "Ta1 0.00 0.00 1.09; F2 -2.49 -1.70 1.57; Ta(s) -0.23 -0.06 -1.40; Al(s) 2.48 -0.06 -0.96; Al(s) -1.53 2.12 0.19; Al(s) 1.19 -2.31 0.25; Al(s) 1.21 2.22 0.24; Al(s) -1.51 -2.25 0.17; Al(s) -4.28 -2.19 0.04"}}, "run_times": ["a search for a fragment's poses with the learned potential PET-MAD (86 atoms): 239 s on 16 vCPUs (Intel Xeon).", "a search for a step's saddles with the learned potential PET-MAD (86 atoms): 444 s on 16 vCPUs (AMD EPYC).", "rev-vdW-DF2 search for a saddle and its ends in our DFT code, with the learned potential PET-MAD choosing the steps (86 atoms): 510 s on 16 vCPUs (AMD EPYC).", "rev-vdW-DF2 relaxation of a slab in our DFT code (84 atoms): 35 s on 16 vCPUs (AMD EPYC).", "rev-vdW-DF2 single point on a slab in our DFT code, with a search for lower electronic states, 3 runs (84 to 86 atoms): 18 to 246 s each on 16 vCPUs (AMD EPYC).", "r²SCAN+rVV10 single point on a slab in our DFT code, with a search for lower electronic states, 2 runs (84 to 86 atoms): 126 to 495 s each on 16 vCPUs (AMD EPYC, Intel Xeon).", "optB88-vdW single point on a slab in our DFT code, with a search for lower electronic states, 2 runs (84 to 86 atoms): 29 to 169 s each on 16 vCPUs (AMD EPYC, Intel Xeon).", "RPBE single point on a slab in our DFT code, with a search for lower electronic states, 2 runs (84 to 86 atoms): 28 to 225 s each on 16 vCPUs (AMD EPYC, Intel Xeon).", "searches for saddles and their ends with a learned potential, and not DFT (86 atoms): 16 s on one shared H100.", "rev-vdW-DF2 force constants of an adsorbate by finite differences in our DFT code (86 atoms): 369 s on 16 vCPUs (Intel Xeon)."]}